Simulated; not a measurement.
{"formula": "W2N", "space_group": "P6_3/mmc", "property": "phonon spectrum", "method": {"name": "harmonic phonons by finite displacements in r²SCAN", "program": "The DFT code for the forces and phonopy 4.13 for the interpolation, with our own scripts for the force constants and sums", "known_error": "In our tests on crystals that r²SCAN makes metals without moments, the entropy at 298 K was typically 2% from the measured one and at worst 13% too low (13 crystals), the highest optical frequency at Γ, without any longitudinal shift, typically 4% and at worst 14% (14), and the zone's boundary wasn't tested."}, "notes": ["The force constants are from frozen waves at 8 distinct wavevectors, on a superlattice that is at least 9 Å across.", "The electrons are smeared by 0.15 eV, which weakens any anomaly that comes from the Fermi surface.", "On a superlattice under 10 Å across the displacements may be off by 5% or more, since it has few of the long waves on which they rest.", "The sums over the modes are given whether or not the crystal survives to each temperature, and leave out anharmonicity, thermal expansion and the electrons' part.", "The k-points can move a metal's low modes far: in our tests a denser mesh raised one by half in one metal, and made a large imaginary one real in another.", "An instability that the Fermi surface causes between the calculated wavevectors could be missed, as could a weak one to a uniform strain.", "The Debye temperature is that of a Debye spectrum with the same mean frequency, and can lie far from the usual one, which rests on the sound waves.", "The dispersion's lines are in the reciprocal axes of the conventional cell, and run from Γ up to the wave that doubles the primitive cell. A point with * is interpolated, which is least sure for the lowest branches, and can make a real mode imaginary. On a superlattice under 10 Å across, a low mode with * can be off by half or more, as one was in our test of HfVGe.", "The values leave out spin–orbit coupling."], "structure": {"cell": {"a": 2.85, "c": 10.33}, "sites": [["W", "4f", "1/3", "2/3", 0.6118], ["N", "2c", "1/3", "2/3", 0.25]], "relaxed_in": "r²SCAN", "starting_structure": "a calculated one from the Alexandria database"}, "values": {"has_imaginary_modes": false, "highest_frequency_cm-1": 609, "optical_frequencies_at_gamma_cm-1": [46, 46, 107, 107, 107, 107, 149, 189, 253, 468, 468, 492, 498, 498, 575], "frequencies_at_zone_boundary_cm-1": {"A": [40, 40, 40, 40, 99, 99, 107, 107, 107, 107, 230, 230, 486, 486, 486, 486, 553, 553], "M": [128, 146, 148, 149, 151, 160, 176, 188, 209, 210, 227, 233, 510, 512, 519, 532, 603, 609], "L": [139, 139, 150, 150, 157, 157, 180, 180, 213, 213, 231, 231, 508, 508, 526, 526, 609, 609]}, "dispersion_cm-1": {"(ζ, 0, 0)": {"ζ = 0": [0, 0, 0, 46, 46, 107, 107, 107, 107, 149, 189, 253, 468, 468, 492, 498, 498, 575], "ζ = 1/8*": [40, 47, 72, 87, 100, 101, 106, 118, 129, 164, 188, 241, 481, 490, 492, 504, 518, 560], "ζ = 1/4*": [80, 101, 112, 116, 121, 133, 157, 159, 164, 186, 196, 215, 492, 505, 517, 530, 544, 560], "ζ = 3/8*": [114, 136, 140, 141, 141, 150, 174, 192, 195, 203, 210, 222, 503, 514, 517, 529, 588, 596], "ζ = 1/2": [128, 146, 148, 149, 151, 160, 176, 188, 209, 210, 227, 233, 510, 512, 519, 532, 603, 609]}, "(ζ, ζ, 0)": {"ζ = 0": [0, 0, 0, 46, 46, 107, 107, 107, 107, 149, 189, 253, 468, 468, 492, 498, 498, 575], "ζ = 1/6": [101, 115, 121, 128, 134, 136, 166, 170, 176, 192, 201, 208, 490, 515, 518, 523, 555, 568], "ζ = 1/4*": [140, 146, 153, 166, 168, 169, 178, 185, 200, 204, 213, 223, 484, 486, 538, 543, 579, 583], "ζ = 1/3": [149, 149, 179, 179, 182, 185, 189, 192, 200, 200, 219, 219, 472, 472, 560, 564, 564, 567], "ζ = 1/2": [128, 146, 148, 149, 151, 160, 176, 188, 209, 210, 227, 233, 510, 512, 519, 532, 603, 609]}, "(0, 0, ζ)": {"ζ = 0": [0, 0, 0, 46, 46, 107, 107, 107, 107, 149, 189, 253, 468, 468, 492, 498, 498, 575], "ζ = 1/8*": [12, 12, 27, 46, 46, 107, 107, 107, 107, 145, 193, 252, 469, 469, 498, 498, 498, 575], "ζ = 1/4*": [24, 24, 46, 46, 53, 107, 107, 107, 107, 134, 204, 247, 474, 474, 495, 495, 514, 572], "ζ = 3/8*": [33, 33, 44, 44, 78, 107, 107, 107, 107, 118, 217, 240, 480, 480, 491, 491, 534, 565], "ζ = 1/2": [40, 40, 40, 40, 99, 99, 107, 107, 107, 107, 230, 230, 486, 486, 486, 486, 553, 553]}}, "density_of_states": {"bin_width_cm-1": 40, "percent_of_modes": [0, 2, 8, 22, 18, 16, 0, 0, 0, 0, 0, 1, 14, 10, 7, 1]}, "mean_frequency_cm-1": 285, "mean_frequency_by_element_cm-1": {"W": 164, "N": 527}, "debye_temperature_of_the_mean_frequency_K": 547, "widest_gap_cm-1": 215, "branch_groups": [{"branches": 12, "range_cm-1": [0, 253], "kinetic_energy_percent": {"W": 99}}, {"branches": 6, "range_cm-1": [468, 609], "kinetic_energy_percent": {"N": 99}}], "zero_point_energy_meV_per_atom": 53.0, "vibrational_free_energy_meV_per_atom": {"50 K": 53, "100 K": 51, "200 K": 38, "298 K": 17, "600 K": -86, "1000 K": -280}, "vibrational_entropy_J_per_K_mol_atoms": {"50 K": 1.6, "100 K": 6.8, "200 K": 16.7, "298 K": 24.4, "600 K": 40.1, "1000 K": 52.4}, "isochoric_heat_capacity_J_per_K_mol_atoms": {"50 K": 4.2, "100 K": 11.0, "200 K": 17.6, "298 K": 20.7, "600 K": 23.7, "1000 K": 24.5}, "isochoric_specific_heat_at_298_K_J_per_g_K": 0.163, "mean_on_site_force_constant_N_per_m": {"W": 321, "N": 232}, "rms_displacement_along_one_axis_at_298_K_Å": {"W": 0.048, "N": 0.06}, "rms_displacement_along_one_axis_at_0_K_Å": {"W": 0.025, "N": 0.049}, "rms_displacement_by_axis_at_298_K_Å": {"W": {"c": 0.045, "perpendicular to c": 0.049}, "N": {"c": 0.062, "perpendicular to c": 0.059}}}, "ground_state": {"method": "r²SCAN", "program": "dft", "energy_above_hull_meV_per_atom": 72, "magnetic_order": "none"}, "notes_on_the_results": {"notes": ["The zone's boundary is listed only where a wave doubles the cell. The softest mode there has 97% of its kinetic energy on W, and moves the atoms mostly perpendicular to c."]}, "run_times": {"this_property": ["r²SCAN single point (6 atoms, 1,800 k-points): 6 s on 4 vCPUs (AMD EPYC).", "r²SCAN single point, 22 runs: from 11 s (6 atoms, 1,800 k-points) to 5.0 min (36 atoms, 300 k-points) on 16 vCPUs, summing to 35 min.", "phonopy, phonon spectrum and thermal properties from given force constants (6 atoms): 2 s on 4 vCPUs (AMD EPYC).", "phonopy, phonon density of states from given force constants (6 atoms): 1 s on 4 vCPUs (AMD EPYC).", "phonopy, phonon dispersion from given force constants (6 atoms): 1 s on 4 vCPUs (AMD EPYC).", "Together these used 9.4 vCPU-hours."]}}